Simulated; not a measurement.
{"formula": "MnPd4Ag3", "space_group": "I4/mmm", "property": "magnetic ground state among collinear orders", "method": {"name": "r²SCAN", "program": "dft", "known_error": "On metals of V to Ni other than oxides and halides in our tests, it told rightly whether a magnet has a net moment or is an antiferromagnet in 82 of 96, made strong magnets' net moments 14% too large on average, and gave moments to 13 of 22 that have no magnetic order. Its competing phases and elements may have used any of our builds. Put on one zero, their energies agreed within 0.13 meV per atom in nine of ten, but about one magnetic run in fifty ended in another state."}, "notes": ["The moments are spins alone, and a site's is that within a sphere whose radius is about 0.4 of its atom's shortest bond.", "The polarisation is averaged over about 0.1 eV.", "Moments that are too large can reverse the polarisation's sign, as they do in iron.", "In our tests r²SCAN made most magnetic metals' net moments too large, a few by over half. A weak moment can be several times too large, and even a large one may not be real."], "caution": "Some of these results are doubtful; see the notes after them.", "values": {"magnetic_order": "ferromagnetic", "kind_of_order_is_decided_in_this_method": true, "net_moment_μB_per_formula_unit": 4.74, "magnetisation_T": 0.44, "site_moments_μB": {"Mn": 4.23, "Pd": 0.1}, "spin_polarisation_at_fermi_level_percent": 10, "list_of_orders": [{"order": "parallel spins", "energy_meV_per_magnetic_atom": 0}, {"order": "spins opposed in half of the Mn–Mn pairs at 4.09 Å, all at 5.79 Å and half at 8.06 Å", "energy_meV_per_magnetic_atom": 2.9}, {"order": "spins opposed in none of the Mn–Mn pairs at 4.09 Å, none at 5.79 Å and all at 8.06 Å", "energy_meV_per_magnetic_atom": 14.6}, {"order": "spins opposed in half of the Mn–Mn pairs at 4.09 Å, half at 5.79 Å and half at 8.06 Å", "energy_meV_per_magnetic_atom": 14.8}, {"order": "spins opposed in all of the Mn–Mn pairs at 4.09 Å, none at 5.79 Å and half at 8.06 Å", "energy_meV_per_magnetic_atom": 24}]}, "structure": {"cell": {"a": 4.093, "c": 15.056}, "sites": [["Mn", "2a", 0, 0, 0], ["Pd", "8g", 0, 0.5, 0.1208], ["Ag", "2b", 0, 0, 0.5], ["Ag", "4e", 0, 0, 0.2503]], "relaxed_in": "r²SCAN", "starting_structure": "a calculated one from the Alexandria database"}, "ground_state": {"method": "r²SCAN", "program": "dft", "energy_above_hull_meV_per_atom": 29}, "notes_on_the_results": {"notes": ["By their coarse meshes of k-points, the list's energies can be several meV off.", "This is the lowest state found from five collinear starts. The list's distances and energies, per Mn, are from rougher runs with fewer k-points, on the structure relaxed from parallel spins. With the full k-points, and relaxed only where that promised a gain, the best other state lies 8.0 meV per Mn higher."]}}